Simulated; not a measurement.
{"formula": "BaLaCuCmO5", "space_group": "Cmmm", "property": "relaxed structure and formation energy", "method": {"name": "r²SCAN", "program": "dft", "known_error": "On compounds of Pa to Cm in our tests, with or without rVV10, it missed over 50 measured formation enthalpies by 0.07 to 0.08 eV per atom and 147 volumes by 2.2% on average."}, "notes": ["DFT took every step of the relaxation. No distortion of lower symmetry was looked for, except any that an order of spins or orbitals brings, so the crystal may be unstable against one.", "The hull is built from a list of measured and predicted phases of these elements, in the same method. Most of those were relaxed by a learned potential and then loosely by DFT, which in a few left the potential's cell as it was.", "In our tests the cohesive energies of 22 transition metals missed by 0.4 eV per atom on average, and a compound carries its elements' errors in proportion.", "In our tests the cohesive energies of Th to Cm missed by up to 1 eV per atom.", "The density takes Cm's mass number as 247.", "A label such as Cu1 counts that element's sites, in the structure's order.", "Our list of phases has no other structure of this formula, so none was compared.", "Nearly all the compounds of Cm from which the hull is built are copies of like elements' compounds, so a missing competing phase is likelier than usual.", "r²SCAN binds monovalent Cu in oxides too weakly against divalent Cu and the metal, by about 0.1 eV for each Cu atom in our test against measurement. So it makes Cu₂O unstable against CuO and Cu, though the real one is stable.", "Curium has no stable isotope, so this crystal is radioactive.", "Its gap is called direct or indirect in the zone of the magnetic cell, which is twice as large as the crystal's primitive cell and folds its bands.", "r²SCAN can choose the wrong magnetic order, or give one to a crystal that really has none."], "caution": "Some of these results are doubtful; see the notes after them.", "values": {"formation_energy_eV_per_atom": -2.834, "energy_above_hull_meV_per_atom": 5, "cohesive_energy_eV_per_atom": 5.93, "band_gap_eV": 1.26, "gap_is_direct": false, "least_direct_gap_eV": 1.3, "density_g_per_cm3": 8.32, "volume_Å3_per_atom": 14.78, "magnetic_order": "antiferromagnetic", "kind_of_order_is_decided_in_this_method": false, "net_moment_μB_per_formula_unit": 0.0, "dimensions_of_bonding": 3, "is_polar": false, "nearest_neighbours_Å": {"Cu–O": 1.92, "Cm–O": 2.32, "La–O": 2.36, "Ba–O": 2.92}, "neighbours": {"Ba": "10 O (2 at 2.92, 4 at 2.96 and 4 at 2.97 Å)", "La": "8 O (2 at 2.36, 2 at 2.48 and 4 at 2.64 Å)", "Cu1 and Cu2": "4 O at 1.92 to 1.95 Å [CuO₄ square, angles 86 to 94°]", "Cm": "8 O (2 at 2.32, 2 at 2.51 and 4 at 2.59 Å)", "O1": "2 La at 2.48 Å, 2 Cm at 2.51 Å and 2 Ba at 2.92 Å", "O2": "1 Cu at 1.92 Å, 1 La at 2.36 Å, 2 Cm at 2.59 Å and 2 Ba at 2.97 Å", "O3": "1 Cu at 1.95 Å, 1 Cm at 2.32 Å, 2 La at 2.64 Å and 2 Ba at 2.96 Å"}, "shortest_distances_of_other_pairs_Å": {"Cm–Cm": 3.28, "Cu–Cm": 3.35, "La–La": 3.35, "La–Cu": 3.36, "Ba–Cu": 3.38, "La–Cm": 3.53, "Ba–La": 3.83, "Ba–Cm": 3.85}, "lowest_mixture_of_other_formulas": [{"formula": "BaCuCm2O5", "space_group": "P4/mbm", "share_of_atoms": 0.5, "formation_energy_eV_per_atom": -2.795, "structure_is_by_analogy": true}, {"formula": "BaLa2CuO5", "space_group": "P4/mbm", "share_of_atoms": 0.5, "formation_energy_eV_per_atom": -2.884, "structure_is_from": "our own calculations"}], "energy_above_that_mixture_meV_per_atom": 5}, "structure": {"cell": {"a": 9.491, "b": 9.61, "c": 5.835}, "sites": [["Ba", "4e", 0.25, 0.25, 0], ["La", "4j", 0, 0.1742, 0.5], ["Cu", "2a", 0, 0, 0], ["Cu", "2b", 0.5, 0, 0], ["Cm", "4h", 0.3272, 0, 0.5], ["O", "4f", 0.25, 0.25, 0.5], ["O", "8n", 0, 0.3635, 0.2414], ["O", "8o", 0.1432, 0, 0.2388]], "relaxed_in": "r²SCAN", "before_relaxation": {"source": "a guess, made by putting other elements into another crystal's structure, with its cell estimated from like compounds, by learned potentials and a fit to DFT's volumes", "space_group": "Cmmm", "cell": {"a": 9.5, "b": 9.562, "c": 5.823}, "sites": [["Ba", "4e", 0.25, 0.25, 0], ["La", "4j", 0, 0.1749, 0.5], ["Cu", "2a", 0, 0, 0], ["Cu", "2b", 0.5, 0, 0], ["Cm", "4h", 0.3261, 0, 0.5], ["O", "4f", 0.25, 0.25, 0.5], ["O", "8n", 0, 0.3638, 0.2445], ["O", "8o", 0.1431, 0, 0.2404]]}}, "notes_on_the_results": {"notes": ["Through its 10 O, Ba shares faces with 4 La and 4 Cm, edges with 4 Ba and 4 Cu, and corners with 2 Ba, 4 La and 4 Cm. Through its 8 O, La shares faces with 4 Ba, 1 La and 4 Cm, edges with 2 Cu, and corners with 4 Ba, 2 La and 2 Cu. Through its 4 O, Cu1 shares edges with 4 Ba and 4 La, and corners with 4 Cm. Through its 4 O, Cu2 shares edges with 4 Ba and 4 Cm, and corners with 4 La. Through its 8 O, Cm shares faces with 4 Ba, 4 La and 1 Cm, edges with 2 Cu, and corners with 4 Ba, 2 Cu and 2 Cm.", "The formation energy is relative to bcc Ba, double hcp La, fcc Cu, antiferromagnetic distorted double hcp Cm and O₂ molecules.", "The relaxed crystal is itself among the listed phases, one built by analogy with a form of BaLaSmCuO₅.", "The magnetic order is undecided, since the lowest states are too close to rank with confidence.", "Its bands and formation energy have no values with spin–orbit coupling, since the run with it ended with other moments than the run without, which may or may not be the coupling's doing. In r²SCAN their gaps are 1.26 eV with it and 1.26 eV without it, on their own k-mesh.", "Without a U, the gap in r²SCAN of a compound with moments on an open d shell can be several times too narrow."]}, "run_times": {"relaxation_and_ground_state": ["r²SCAN single point, 15 runs (spin-polarised): from 35 s (18 atoms, 32 k-points, light settings) to 2.0 min (36 atoms, 16 k-points, light settings) on 4 vCPUs (Intel Xeon), summing to 19 min.", "r²SCAN single point, 11 runs (spin-polarised): from 10 s (36 atoms, 16 k-points, light settings) to 2.5 min (36 atoms, 80 k-points) on 16 vCPUs, summing to 9.3 min.", "r²SCAN relaxation, 5 runs (spin-polarised): from 81 s (18 atoms, 32 k-points, 7 steps) to 21 min (36 atoms, 80 k-points, 6 steps) on 16 vCPUs (Intel Xeon), summing to 32 min.", "r²SCAN single point with band energies, 3 runs (36 atoms, spin-polarised): from 33 s (12 k-points, bands at 12 k-points) to 5.5 min (80 k-points, bands at 51 k-points) on 16 vCPUs, summing to 9.6 min.", "r²SCAN+SOC single point with band energies (36 atoms, 12 k-points, bands at 12 k-points): 15 min on 16 vCPUs (Intel Xeon).", "Together these used 19 vCPU-hours."]}}